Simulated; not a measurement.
{"material": "amorphous SiO₂/largely crystalline HfO₂ with an oxide layer of 75% Dy and 25% Lu", "family": "dipole layers between amorphous silica and largely crystalline hafnia", "design": {"dopant": "Dy", "codopant": "Lu", "share": 25}, "added_cations_1e14_per_cm2": {"Dy": 5.44, "Lu": 1.81}, "method": "Learned potentials made this structure. NEP89 quenched the two films, and PET-MAD relaxed them, and then, with every mass set to 25 u, melted the middle of the stack at 5000 K, held it at 3200 K for 4.5 ps, cooled it to 1400 K in 9 ps and then to 100 K, and relaxed it. r²SCAN in our DFT code at 500 eV (PAW, Γ point, dipole correction) then relaxed it for up to 12 steps, towards 0.12 eV/Å. Atoms tagged 0 stayed where the potentials put them, and those tagged 2 moved as one body. The undoped stacks' and crystalline oxides' values were calculated beforehand in our DFT code, with the same PAW files. A threshold shift is the vacuum step of a blank, which is the same stack with a layer of HfO₂, less this stack's. The learned potential is poor for open 4f shells, so it melted Y in place of Dy, and only the DFT relaxation tells the two apart. There Dy is trivalent, with its 4f electrons held in the core, so their levels are left out of the gap.", "check_against_measurements": "This method missed its check: for six elements, differences between mean shifts were 0.32 V off, where 0.25 was allowed and predicting no change gives 0.44. That supports a large change's direction, and not its size. The other quantities are unchecked. Measured with Dy alone, in other stacks: about −0.25 V from a 1 nm cap, of which an unknown share reached the interface (Van Elshocht et al., Journal of Vacuum Science and Technology B 27, 209, 2009). No measured shift was compared for Lu.", "limits": "There is no silicon channel, gate metal or fixed charge, and the layer was put at the interface by hand. The potentials have no explicit long-range electrostatics. PET-MAD's energies favour large dipoles more than r²SCAN's do, so it probably exaggerates differences between layers. The slab's free faces can set its gap. The melt's height is fixed by an assumed volume for each oxide, which the added thickness mostly repeats.", "note": "This is one small glass. Its step scatters from glass to glass by 0.6 to 1.2 V, depending on the layer, so only the mean of many is a prediction. A state's shares are as our DFT code divides it among the atoms, and another division would give other shares.", "caution": "Some of these results are doubtful; see the notes after them.", "zero_of_the_shifts": "The blank only adds HfO₂ to HfO₂, which should shift nothing, yet its vacuum step lies 0.26 ± 0.05 V from that of the stack with no layer, for an unknown cause. So the zero of these shifts is unsure by about that much, and those from the blank were mostly more negative than the measured ones.", "threshold_shift_of_all_cells_V": {"mean": -0.38, "standard_error": 0.07, "cells": 128, "mean_from_the_stack_with_no_layer": -0.116}, "r2SCAN": {"vacuum_step_hafnia_less_silica_eV": -1.12, "slab_gap_eV": 4.06, "highest_filled_state_shares": {"Si": 0.01, "O": 0.95, "Hf": 0.01, "Lu": 0.01, "Dy": 0.01}, "lowest_empty_state_shares": {"Si": 0.0, "O": 0.47, "Hf": 0.51, "Lu": 0.0, "Dy": 0.02}, "threshold_shift_V": -0.42, "largest_force_left_eV_per_angstrom": 0.926, "dopants": {"Dy": {"effective_coordination_number": 5.03, "oxygen_bond_angstrom": 2.255, "share_of_its_oxygens_on_Si": 0.4, "share_of_its_oxygens_on_Hf": 0.6}, "Lu": {"effective_coordination_number": 5.52, "oxygen_bond_angstrom": 2.215, "share_of_its_oxygens_on_Si": 0.5, "share_of_its_oxygens_on_Hf": 0.5}}, "Si_O_Si_bridges": 42, "oxygens_on_one_Si": 12, "O_O_bonds": 0}, "structure_from_the_learned_potentials": {"cell_angstrom": [10.5, 10.5, 30.0], "elements": "Si O Si O O O O Si Si Si O Si Si O O O O O Si O O O Si Si O O Si O O Si Si O Si O O O O O Si O O Si O O O O O Si Si O O O O Si Si O O O O O O Si Si O O O O Si O Si O O O Hf Hf O Hf Hf O Hf Hf O O O O O O O O O Hf Hf Hf O O O O O O O Hf Hf Hf Hf O O O O Hf O O O Hf O O Hf O O O O O Hf O O O O O Hf O O O O Hf O Hf Hf Hf Hf O O O O O Hf Lu O Dy O O Dy O O Dy Dy Dy Dy O O O O Lu O O O", "tags": "11111001000011011001110101010110000100111000010100101100000111001011101122211121121121111122211112121112121211111212221211212212111211111211122111111111111111111111", "positions_angstrom": [[6.455, 6.711, 10.117], [0.91, 9.408, 12.181], [1.833, 4.183, 10.978], [3.288, 0.765, 12.719], [7.227, 0.295, 10.22], [4.228, 0.771, 6.375], [3.615, 0.023, 8.73], [10.156, 6.073, 10.442], [8.544, 1.323, 6.491], [1.654, 8.799, 6.995], [7.317, 7.693, 6.472], [6.32, 3.353, 6.527], [0.404, 7.875, 12.57], [7.265, 1.269, 17.664], [10.498, 6.438, 8.916], [6.791, 5.648, 11.315], [8.991, 4.966, 10.395], [3.289, 8.769, 6.826], [4.272, 9.977, 7.345], [6.86, 8.192, 10.655], [10.343, 1.182, 12.612], [1.87, 7.226, 12.842], [1.027, 1.058, 6.207], [5.794, 2.955, 9.589], [3.034, 5.487, 8.392], [4.78, 2.006, 10.486], [7.544, 6.204, 7.115], [9.961, 7.438, 11.286], [8.376, 9.32, 8.356], [4.621, 1.172, 11.913], [7.823, 4.349, 11.327], [3.107, 3.1, 7.501], [0.102, 6.146, 7.337], [7.594, 2.522, 5.943], [7.888, 10.376, 6.075], [9.988, 7.706, 13.866], [9.104, 5.886, 6.808], [1.35, 9.315, 8.537], [0.409, 0.254, 11.406], [9.728, 0.031, 10.316], [0.812, 5.377, 11.28], [2.081, 4.222, 8.037], [1.308, 1.248, 7.812], [0.946, 4.78, 7.029], [2.177, 1.953, 5.428], [1.713, 3.115, 12.097], [8.712, 1.345, 8.136], [6.651, 9.662, 11.232], [7.343, 9.203, 7.075], [6.665, 4.953, 6.535], [5.619, 2.012, 12.984], [1.139, 9.95, 5.948], [5.12, 10.115, 11.527], [4.022, 5.474, 9.678], [8.544, 0.18, 9.26], [5.803, 9.532, 7.467], [6.145, 2.661, 8.006], [0.892, 7.412, 6.687], [7.179, 6.339, 8.694], [8.339, 3.704, 12.718], [1.503, 3.671, 9.449], [6.757, 9.4, 14.244], [2.012, 0.276, 8.924], [4.918, 3.121, 5.69], [3.275, 4.954, 10.993], [10.025, 1.533, 5.846], [1.658, 0.7, 10.435], [5.148, 3.099, 14.22], [5.178, 4.411, 9.383], [3.613, 2.255, 6.201], [4.838, 6.854, 9.9], [7.388, 9.836, 12.7], [2.034, 9.71, 22.723], [9.04, 8.038, 23.853], [0.301, 5.602, 22.245], [0.358, 6.348, 20.186], [9.041, 2.715, 21.652], [8.92, 0.548, 16.659], [9.049, 4.612, 22.75], [3.9, 5.697, 18.204], [5.535, 8.013, 20.094], [7.291, 6.793, 23.981], [3.581, 3.395, 14.293], [7.197, 1.163, 21.487], [5.538, 1.646, 23.427], [2.074, 0.923, 15.828], [3.749, 6.314, 20.23], [5.482, 9.892, 19.018], [4.224, 5.922, 16.199], [5.567, 1.869, 19.656], [3.781, 0.311, 23.26], [7.282, 0.31, 23.272], [5.537, 8.047, 23.846], [9.176, 7.067, 18.227], [3.792, 3.682, 21.192], [9.011, 1.719, 19.861], [2.157, 7.128, 18.222], [3.792, 9.233, 24.563], [7.337, 8.979, 20.452], [9.041, 1.642, 23.443], [0.18, 0.508, 19.559], [1.81, 2.382, 17.243], [3.754, 0.41, 19.52], [3.801, 5.605, 22.243], [2.054, 9.871, 18.813], [2.039, 1.646, 23.425], [7.42, 6.364, 20.299], [2.029, 7.14, 22.046], [5.552, 2.362, 17.556], [3.746, 1.14, 21.412], [3.736, 8.962, 20.497], [0.304, 6.118, 16.137], [2.025, 2.709, 21.592], [5.551, 4.619, 22.74], [8.949, 9.956, 18.703], [0.28, 0.308, 23.27], [5.531, 7.139, 22.041], [3.79, 6.791, 23.984], [2.183, 4.436, 18.039], [0.286, 9.228, 24.572], [4.43, 6.956, 13.728], [7.279, 0.407, 19.58], [7.28, 9.231, 24.572], [9.479, 4.357, 17.864], [2.05, 4.616, 22.742], [0.291, 6.788, 23.99], [7.297, 3.712, 21.156], [7.306, 5.603, 22.243], [0.28, 3.71, 21.198], [5.469, 4.271, 18.116], [9.05, 2.093, 15.319], [5.539, 9.711, 22.711], [5.793, 6.211, 14.919], [0.249, 9.022, 20.379], [0.465, 5.692, 18.149], [9.039, 7.932, 20.052], [5.55, 2.724, 21.629], [2.037, 8.042, 23.852], [1.898, 1.869, 19.577], [5.73, 2.448, 15.592], [0.352, 1.169, 21.487], [9.043, 7.135, 22.045], [9.034, 9.706, 22.726], [2.028, 7.968, 20.09], [9.117, 7.554, 15.711], [7.108, 7.864, 14.678], [1.854, 2.085, 13.901], [5.209, 9.661, 14.301], [7.148, 3.116, 10.475], [1.655, 9.481, 16.628], [5.575, 6.963, 18.397], [1.062, 3.422, 15.675], [8.282, 1.592, 13.343], [2.474, 6.203, 14.695], [7.453, 5.478, 18.285], [9.47, 4.198, 15.681], [7.707, 5.707, 16.053], [0.142, 1.292, 17.625], [5.967, 4.486, 14.031], [3.74, 1.594, 17.734], [3.479, 8.91, 13.346], [2.566, 8.318, 15.167], [10.02, 9.4, 16.28], [7.731, 10.386, 15.089]]}, "structure_after_r2SCAN": {"cell_angstrom": [10.5, 10.5, 30.0], "elements": "Si O Si O O O O Si Si Si O Si Si O O O O O Si O O O Si Si O O Si O O Si Si O Si O O O O O Si O O Si O O O O O Si Si O O O O Si Si O O O O O O Si Si O O O O Si O Si O O O Hf Hf O Hf Hf O Hf Hf O O O O O O O O O Hf Hf Hf O O O O O O O Hf Hf Hf Hf O O O O Hf O O O Hf O O Hf O O O O O Hf O O O O O Hf O O O O Hf O Hf Hf Hf Hf O O O O O Hf Lu O Dy O O Dy O O Dy Dy Dy Dy O O O O Lu O O O", "tags": "11111001000011011001110101010110000100111000010100101100000111001011101122211121121121111122211112121112121211111212221211212212111211111211122111111111111111111111", "positions_angstrom": [[6.455, 6.817, 10.072], [0.66, 9.656, 12.348], [1.911, 4.36, 10.991], [3.281, 0.83, 12.542], [7.202, 0.394, 10.142], [4.228, 0.771, 6.375], [3.615, 0.023, 8.73], [10.146, 6.148, 10.447], [8.544, 1.323, 6.491], [1.654, 8.799, 6.995], [7.317, 7.693, 6.472], [6.32, 3.353, 6.527], [0.558, 8.014, 12.361], [7.526, 1.502, 17.344], [10.498, 6.438, 8.916], [6.726, 5.792, 11.314], [8.937, 5.102, 10.444], [3.289, 8.769, 6.826], [4.272, 9.977, 7.345], [6.901, 8.287, 10.59], [10.297, 1.537, 12.377], [2.116, 7.57, 12.344], [1.027, 1.058, 6.207], [5.812, 3.04, 9.568], [3.034, 5.487, 8.392], [4.758, 2.064, 10.36], [7.544, 6.204, 7.115], [10.042, 7.608, 11.139], [8.376, 9.32, 8.356], [4.617, 1.246, 11.771], [7.757, 4.505, 11.37], [3.107, 3.1, 7.501], [0.102, 6.146, 7.337], [7.594, 2.522, 5.943], [7.888, 10.376, 6.075], [10.449, 7.368, 13.712], [9.104, 5.886, 6.808], [1.35, 9.315, 8.537], [0.331, 0.406, 11.368], [9.707, -0.008, 10.299], [0.741, 5.408, 11.356], [2.081, 4.222, 8.037], [1.308, 1.248, 7.812], [0.946, 4.78, 7.029], [2.177, 1.953, 5.428], [2.09, 3.383, 12.191], [8.712, 1.345, 8.136], [6.662, 9.752, 11.153], [7.343, 9.203, 7.075], [6.665, 4.953, 6.535], [5.631, 2.058, 12.807], [1.139, 9.95, 5.948], [5.12, 10.174, 11.418], [4.053, 5.602, 9.622], [8.544, 0.18, 9.26], [5.803, 9.532, 7.467], [6.145, 2.661, 8.006], [0.892, 7.412, 6.687], [7.179, 6.339, 8.694], [8.267, 3.951, 12.8], [1.548, 3.742, 9.505], [6.834, 9.564, 14.138], [2.012, 0.276, 8.924], [4.918, 3.121, 5.69], [3.263, 5.267, 10.961], [10.025, 1.533, 5.846], [1.626, 0.728, 10.415], [5.225, 3.083, 14.105], [5.179, 4.49, 9.388], [3.613, 2.255, 6.201], [4.866, 6.99, 9.746], [7.419, 9.989, 12.582], [2.253, 9.97, 22.299], [9.259, 8.299, 23.429], [0.52, 5.862, 21.821], [0.534, 6.586, 19.787], [9.262, 2.977, 21.234], [9.156, 0.704, 16.371], [9.269, 4.872, 22.326], [4.068, 5.9, 17.774], [5.768, 8.224, 19.648], [7.51, 7.054, 23.557], [3.727, 2.929, 14.679], [7.403, 1.45, 21.086], [5.758, 1.906, 23.003], [2.177, 0.91, 15.624], [3.947, 6.563, 19.802], [5.73, 10.106, 18.612], [4.196, 6.143, 15.771], [5.798, 2.105, 19.24], [4.0, 0.571, 22.836], [7.502, 0.57, 22.848], [5.757, 8.307, 23.423], [9.32, 7.266, 17.79], [4.018, 3.948, 20.765], [9.24, 1.916, 19.494], [2.29, 7.366, 17.82], [4.012, 9.493, 24.139], [7.552, 9.216, 20.076], [9.26, 1.902, 23.019], [0.422, 0.724, 19.2], [2.09, 2.51, 16.888], [4.004, 0.614, 19.125], [4.02, 5.865, 21.819], [2.271, 10.088, 18.492], [2.259, 1.906, 23.001], [7.596, 6.636, 19.875], [2.248, 7.4, 21.622], [5.796, 2.544, 17.149], [3.978, 1.404, 20.993], [3.98, 9.19, 20.093], [0.507, 6.198, 15.863], [2.255, 2.973, 21.173], [5.77, 4.879, 22.316], [9.182, 10.137, 18.353], [0.499, 0.568, 22.846], [5.75, 7.399, 21.617], [4.01, 7.052, 23.56], [2.379, 4.621, 17.723], [0.505, 9.488, 24.148], [4.646, 7.222, 13.327], [7.504, 0.636, 19.216], [7.499, 9.492, 24.148], [9.611, 4.537, 17.528], [2.269, 4.876, 22.318], [0.51, 7.048, 23.566], [7.52, 3.983, 20.706], [7.525, 5.863, 21.819], [0.505, 3.973, 20.754], [5.607, 4.468, 17.645], [9.337, 2.19, 15.023], [5.759, 9.972, 22.287], [5.813, 6.352, 14.561], [0.459, 9.238, 20.002], [0.657, 5.783, 17.83], [9.241, 8.171, 19.613], [5.771, 2.984, 21.21], [2.256, 8.302, 23.428], [2.154, 2.094, 19.152], [6.367, 2.619, 15.202], [0.607, 1.454, 21.083], [9.263, 7.396, 21.621], [9.253, 9.966, 22.302], [2.253, 8.206, 19.686], [9.254, 7.611, 15.451], [7.246, 8.026, 14.474], [1.802, 2.039, 13.772], [5.295, 9.846, 14.246], [7.124, 3.234, 10.526], [1.751, 9.482, 16.388], [5.754, 7.16, 17.945], [1.191, 3.53, 15.398], [8.198, 1.779, 13.262], [2.336, 6.456, 14.314], [7.616, 5.638, 17.893], [9.613, 4.323, 15.315], [7.824, 5.796, 15.671], [0.352, 1.484, 17.306], [5.611, 4.603, 13.697], [4.028, 1.723, 17.315], [3.657, 9.099, 13.093], [2.619, 8.449, 14.823], [10.149, 9.499, 15.882], [7.811, 10.58, 14.924]]}, "notes_on_the_results": {"known_limit": "Where our DFT code holds a lanthanide's 4f shell in the core, it uses pslibrary's PAW files with an added f projector. That projector was set by agreement with VASP, so a repeat in VASP isn't wholly independent. "}, "run_times": ["melt and quench of 2 cells with the learned potential PET-MAD, 64 runs (164 atoms): 1,991 to 6,834 s each on 4 vCPUs (AMD EPYC, Intel Xeon).", "r²SCAN relaxation in our DFT code, 128 runs (164 atoms): 151 to 884 s each on 16 vCPUs (AMD EPYC, Intel Xeon).", "HSE06 single point in our DFT code, 4 runs (164 atoms): 485 to 964 s each on 16 vCPUs (AMD EPYC, Intel Xeon)."]}